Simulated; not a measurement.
{"formula": "In(SeO3)(OH)", "space_group": "P-1", "property": "refractive index and optical absorption", "method": {"name": "r²SCAN by independent particles, moved to HSE06's gap, without excitons, local fields, phonons or spin–orbit coupling", "program": "dft", "known_error": "In our tests on 54 crystals with direct gaps over 1.2 eV, it missed the refractive index measured below the gap by 3% on average, while Abbe numbers were about a quarter too high, and absorption near the edge was often only half the measured."}, "notes": ["The remaining notes are on the crystal's structure and ground state.", "The gap in r²SCAN is typically 20 to 30% too narrow, by our tests."], "caution": "The crystal's structure or ground state is in some doubt; see the notes after the results.", "structure": {"cell": {"a": 5.686, "b": 8.051, "c": 8.171, "alpha": 87.96, "beta": 79.69, "gamma": 83.1}, "sites": [["In", "2i", 0.1075, 0.0211, 0.1857], ["In", "2i", 0.308, 0.6853, 0.4862], ["H", "2i", 0.1564, 0.2393, 0.3918], ["H", "2i", 0.4873, 0.0792, 0.6972], ["Se", "2i", 0.102, 0.3596, 0.765], ["Se", "2i", 0.4285, 0.7297, 0.8817], ["O", "2i", 0.0082, 0.2146, 0.3598], ["O", "2i", 0.1432, 0.1565, 0.7074], ["O", "2i", 0.151, 0.5647, 0.3056], ["O", "2i", 0.1677, 0.8656, 0.959], ["O", "2i", 0.3269, 0.4367, 0.615], ["O", "2i", 0.3549, 0.8826, 0.3148], ["O", "2i", 0.36, 0.1806, 0.0469], ["O", "2i", 0.4737, 0.7852, 0.678]], "relaxed_in": "r²SCAN", "starting_structure": "a calculated one from the Materials Project"}, "values": {"refractive_index_at_long_wavelengths": 1.81, "electronic_permittivity": 3.29, "refractive_index_at_589_nm": 1.84, "refractive_index_at_589_nm_by_polarisation": {"at 35° from b": 1.81, "at 37° from c": 1.82, "perpendicular to the bc plane": 1.9}, "birefringence_at_long_wavelengths": 0.076, "birefringence_at_589_nm": 0.082, "abbe_number": 37, "onset_of_direct_absorption_at_1_per_μm_eV": 5.2, "onset_above_band_gap_eV": 0.03, "onset_of_direct_absorption_at_10_per_μm_eV": 5.55, "direct_absorption_at_589_nm_per_μm": 0, "efficiency_of_an_ideal_solar_cell_0.5_μm_thick_by_direct_absorption_percent": 0.0}, "ground_state": {"method": "r²SCAN", "program": "dft", "energy_above_hull_meV_per_atom": 0, "magnetic_order": "none"}, "notes_on_the_results": {"notes": ["Every transition is moved up by 0.93 eV, which makes the least direct gap 5.17 eV, as in HSE06. That is also its band gap.", "The transition across r²SCAN's least direct gap, at Γ, is weak: its Kane energy 2|p|²/m is 0.54 eV, as a mean over polarisations. The first transition at that point whose mean Kane energy is 1 eV or more lies 0.59 eV higher.", "Some polarisation reaches 1 per μm at 5.17 eV, and at 5.51 eV all of them do, a spread of 0.34 eV. The first polarisation lies at 45° from b and the last at 23° from a, 78° apart.", "Up to 12 eV, the mean ε₂, smoothed, has peaks of 1.7 at 5.8 eV and 3.6 at 6.8 eV.", "The onsets share the error of HSE06's gap. In our tests on crystals other than halides to which it gave 4 to 6 eV, HSE06 missed 14 measured band gaps by 0.4 eV on average, nearly always too narrow, and 28 edges of absorption by as much, either way.", "The remaining notes are on the crystal's structure and ground state.", "Learned potentials relaxed some other structures of this formula and put them higher, and DFT didn't calculate them, so one may still be lower."]}, "run_times": {"this_property": ["HSE06 single point with band energies (28 atoms, 18 k-points, bands at 6 k-points): 38 s on 16 vCPUs (AMD EPYC).", "r²SCAN single point with independent-particle optics, 2 runs (28 atoms, 45 k-points): 23 s (1 k-point for the optics, 47 empty bands) and 4.3 min (81 empty bands) on 16 vCPUs (AMD EPYC).", "Together these used 85 vCPU-minutes."]}}